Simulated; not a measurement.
{"formula": "Mg3FeRh4", "space_group": "Pmmm", "property": "Bader charges", "method": {"name": "r²SCAN, with Bader's analysis of the density", "program": "our DFT code", "known_error": "In our tests on over 100 crystals, our DFT code's and VASP's mean charges of an element differed by 0.01 e in the median, and by about 0.3 e at most, in perchlorates, where our DFT code's match a calculation with all the electrons."}, "notes": ["Sites are numbered by element in the order of the structure's list, and are given only where an element's atoms differ by 0.05 e or more.", "A Bader charge is not an oxidation state: in a salt it's usually smaller, and in an alloy it also counts how the atoms share the space.", "Our own script averages the atoms' charges, and gives any maximum of the density on a bond between two like atoms of a non-metal or metalloid to those atoms.", "Electrons between the atoms, as in an electride, count as an atom's unless the density has a maximum there.", "The remaining notes are on the crystal's structure and ground state.", "r²SCAN puts the magnetic metals Cr, Fe and Co too low in energy beside many of their compounds, so one that has been made can seem unstable, most of all where that element is among its competing phases.", "r²SCAN can give a metal moments that are too large, or that the real one lacks, and can choose the wrong order."], "structure": {"cell": {"a": 3.059, "b": 4.332, "c": 8.66}, "sites": [["Mg", "1a", 0, 0, 0], ["Mg", "2r", 0, 0.5, 0.2503], ["Fe", "1c", 0, 0, 0.5], ["Rh", "1f", 0.5, 0.5, 0], ["Rh", "1h", 0.5, 0.5, 0.5], ["Rh", "2s", 0.5, 0, 0.2637]], "relaxed_in": "r²SCAN", "starting_structure": "a calculated one from the Alexandria database"}, "values": {"mean_charges_e": {"Mg": 1.59, "Fe": 0.64, "Rh": -1.35}, "charges_of_unlike_sites_e": {"Rh1": -1.72, "Rh2": -1.03, "Rh3": -1.33}, "mean_basin_volumes_Å3": {"Mg": 5.0, "Fe": 10.9, "Rh": 22.2}}, "ground_state": {"method": "r²SCAN", "program": "our DFT code", "energy_above_hull_meV_per_atom": 6, "magnetic_order": "antiferromagnetic"}, "run_times": {"this_property": ["Our DFT code, r²SCAN single point with Bader charges (16 atoms, 352 k-points, spin-polarised): 38 s on 16 vCPUs (AMD EPYC)."]}}